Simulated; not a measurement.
{"formula": "Sr2Cu3O4Br2", "space_group": "I4/mmm", "property": "electronic permittivity and Born charges", "method": {"name": "HSE06 perturbation theory, with the ions held, on the structure from r²SCAN, in its magnetic order and averaged over that order's domains", "program": "dft", "known_error": "In our tests of HSE06 on 15 magnetic insulators, beside four in which it gave no value or didn't finish, the electronic permittivity was typically 6% from the measured one, and no crystal's mean error was much over 10%, except in two compounds of Eu, whose values were 20 and 51% too high."}, "notes": ["The indices and the reflectance, at normal incidence, hold well below the gap and above the vibrations, and the polarisability is by Clausius and Mossotti's relation. A single permittivity is a mean over directions, and the single index and the reflectance follow from the mean electronic permittivity. The principal indices are listed lowest first, and the birefringence is their spread.", "Tensors have x along a and y in the plane of a and b, and a Born tensor is that of the atom at its site's listed position, with a row for each direction of the field. An element's sites are numbered in the structure's order.", "The structure's stability wasn't tested in HSE06.", "The remaining notes are on the crystal's structure and ground state.", "r²SCAN can choose the wrong magnetic order, or give one to a crystal that really has none."], "caution": "Some of these results are doubtful; see the notes after them.", "values": {"electronic_permittivity": 3.76, "refractive_index": 1.94, "principal_refractive_indices": [1.782, 2.013, 2.013], "birefringence": 0.231, "reflectance_below_the_gap": 0.102, "electronic_polarisability_Å3_per_formula_unit": 23.1, "electronic_permittivity_tensor": [[4.05, 0, 0], [0, 4.05, 0], [0, 0, 3.18]], "born_charges_e": [{"site": "Sr", "mean": 2.51, "tensor": [[2.5, 0, 0], [0, 2.5, 0], [0, 0, 2.55]]}, {"site": "Cu1", "mean": 1.76, "tensor": [[2.36, 0, 0], [0, 2.36, 0], [0, 0, 0.56]]}, {"site": "Cu2", "mean": 2.0, "tensor": [[2.38, 0, 0], [0, 2.66, 0], [0, 0, 0.98]]}, {"site": "O", "mean": -2.08, "tensor": [[-2.5, 0.31, 0], [0.31, -2.5, 0], [0, 0, -1.26]]}, {"site": "Br", "mean": -1.23, "tensor": [[-1.2, 0, 0], [0, -1.2, 0], [0, 0, -1.3]]}]}, "structure": {"cell": {"a": 5.47, "c": 13.479}, "sites": [["Sr", "4e", 0, 0, 0.3705], ["Cu", "2a", 0, 0, 0], ["Cu", "4c", 0, 0.5, 0], ["O", "8h", 0.251, 0.251, 0], ["Br", "4d", 0, 0.5, 0.25]], "relaxed_in": "r²SCAN", "starting_structure": "a measured one from the Crystallography Open Database"}, "ground_state": {"method": "r²SCAN", "program": "dft", "energy_above_hull_meV_per_atom": 10, "magnetic_order": "ferrimagnetic", "kind_of_order_is_decided_in_this_method": false}, "notes_on_the_results": {"notes": ["Where the gap without exact exchange is narrow or closed, as it is here, HSE06's electronic permittivity can be far off.", "The remaining notes are on the crystal's structure and ground state.", "The magnetic order is undecided, since the lowest states are too close to rank with confidence.", "Without a U, the gap in r²SCAN of a compound with moments on an open d shell can be several times too narrow."]}, "run_times": {"this_property": ["HSE06 single point (11 atoms, 36 k-points, spin-polarised): 23 s on 16 vCPUs (AMD EPYC).", "HSE06 DFPT permittivity and Born charges with their ground state (11 atoms, 36 k-points, further k-points of its own for the field's response, spin-polarised): 3.1 min on 32 vCPUs (AMD EPYC).", "Together these used 1.7 vCPU-hours."]}}